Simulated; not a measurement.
{"formula": "Na3CrO4", "space_group": "P2_1", "property": "a calculation that gave no result", "of": {"calculation": "magnetocrystalline anisotropy", "settings": {"functional": "r2SCAN", "self-consistent": false}}, "method": {"name": "magnetocrystalline anisotropy, for the crystal as relaxed in r²SCAN+U (U = 1 eV on Cr)", "program": "dft"}, "notes": ["The remaining notes are on the crystal's structure and ground state.", "r²SCAN+U can choose the wrong magnetic order, or give one to a crystal that really has none.", "With a U, an order of the d orbitals can distort a crystal far more than it really does."], "caution": "The crystal's structure or ground state is in some doubt; see the notes after the results.", "structure": {"cell": {"a": 6.038, "b": 5.484, "c": 7.052, "beta": 90.12}, "sites": [["Na", "2a", 0.1493, 0, 0.2502], ["Na", "2a", 0.3256, 0.4939, 0.4918], ["Na", "2a", 0.3288, 0.4976, 0.0053], ["Cr", "2a", 0.1772, 0.9843, 0.7498], ["O", "2a", 0.0915, 0.5806, 0.2474], ["O", "2a", 0.1901, 0.6754, 0.7474], ["O", "2a", 0.3035, 0.084, 0.9526], ["O", "2a", 0.3071, 0.0806, 0.5484]], "relaxed_in": "r²SCAN+U (U = 1 eV on Cr)", "starting_structure": "a calculated one from the Alexandria database"}, "ground_state": {"method": "r²SCAN+U", "program": "dft", "energy_above_hull_meV_per_atom": 0, "magnetic_order": "ferromagnetic", "kind_of_order_is_decided_in_this_method": false}, "notes_on_the_results": {"notes": ["The anisotropy is not settled, since second variation comes out unstable, and self-consistent runs alone aren't made for an order of so low a symmetry. The finest k-mesh has 64 points, with a smearing of 0.05 eV. An unstable response may be the method's fault, or the calculated collinear order may be no minimum.", "The remaining notes are on the crystal's structure and ground state.", "The crystal's structure is within 0.1 Å of space group Pmn2_1.", "The crystal's relaxation began in space group Pmn2_1 with 16 atoms in the primitive cell, and didn't keep that symmetry.", "The magnetic order is undecided, since the lowest states are too close to rank with confidence.", "In our tests on oxides of tetravalent or pentavalent Cr, so narrow a gap in r²SCAN with a U was typically a quarter of HSE06's. So it may be several times too narrow, though the only one that we could set against measurement was too wide."]}, "run_times": {"this_calculation": ["r²SCAN single point with force-theorem magnetic anisotropy, stopped by an error, 3 runs (16 atoms, 64 k-points, spin-polarised): 27 to 94 s each on 16 vCPUs, summing to 3.5 min.", "r²SCAN single point (16 atoms, 64 k-points, spin-polarised): 2.3 min on 4 vCPUs (Intel Xeon).", "pymatgen, Ewald sums of magnetic dipoles: 1 s on 4 vCPUs (AMD EPYC).", "Together these used 66 vCPU-minutes."]}}